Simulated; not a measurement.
{"formula": "La2MgZnTe5", "space_group": "Cmc2_1", "property": "point defect", "of": {"defect": "Li on Mg's site"}, "method": {"name": "HSE06 supercell at one k-point, with the atoms held where r²SCAN+rVV10 left them after a search in PBEsol, and corrected for its size", "program": "VASP 6.6.1, with our DFT code for the band gap and the permittivities, and pydefect 0.10.1 for the correction"}, "notes": ["Charges from +1 to −1 were calculated, in a supercell of 54 atoms whose images lie 11.5 Å apart. There, at one mean-value k-point, away from Γ, VASP relaxed eight defect structures with PBEsol, and then, with r²SCAN+rVV10, the best at each charge that the defect held. A relaxation stops, often at its first step in the second functional, once it is predicted to gain under 4 meV more in the first or 8 meV in the second, and that gain is counted. One that runs out of steps may have up to 50 meV left. The size correction (after Kumagai and Oba) uses a static permittivity of 19 to 20 by axis.", "Only the nearest neighbours are listed, so longer bonds may be left out.", "A shallow level's depth isn't the hybrid's own, since the model takes its mass and permittivity from the study in r²SCAN.", "The remaining notes are on the crystal's structure and ground state.", "Without spin–orbit coupling, a narrow gap in r²SCAN+rVV10 of a compound of Sb, Te, Hg or Tl can be too wide as well as too narrow.", "With spin–orbit coupling a gap in r²SCAN+rVV10 is usually too narrow, so it needn't be nearer the real one than the gap without."], "caution": "Some of these results are doubtful; see the notes after them.", "structure": {"cell": {"a": 4.366, "b": 19.011, "c": 12.95}, "sites": [["La", "4a", 0, 0.1132, 0], ["La", "4a", 0, 0.1307, 0.3839], ["Mg", "4a", 0, 0.2025, 0.6738], ["Zn", "4a", 0, 0.4367, 0.2318], ["Te", "4a", 0, 0.0468, 0.6246], ["Te", "4a", 0, 0.2861, 0.0231], ["Te", "4a", 0, 0.3103, 0.3335], ["Te", "4a", 0, 0.3544, 0.688], ["Te", "4a", 0, 0.4977, 0.9078]], "relaxed_in": "r²SCAN+rVV10", "starting_structure": "a calculated one from the Alexandria database"}, "values": {"host_band_gap_eV": 1.37, "stable_charges": [0, -1], "transition_levels": [{"charges": "0/-1", "above_valence_band_eV": 0.02, "below_conduction_band_eV": 1.36, "kind": "shallow acceptor"}]}, "ground_state": {"method": "r²SCAN+rVV10", "program": "our DFT code", "energy_above_hull_meV_per_atom": 21, "magnetic_order": "none"}, "notes_on_the_results": {"notes": ["VASP then ran HSE06 on two of the defect's structures and on the perfect cell, with the atoms held. Those are the states that were stable in r²SCAN or might become so, and the hybrid hasn't tested any other charge. The valence-band top is the perfect cell's highest level, moved by r²SCAN's step from its k-point to the true top, and the gap of 1.4 eV is HSE06's by our DFT code. These values leave out spin–orbit coupling, which narrows the ground state's gap by 0.20 eV.", "As the Fermi level rises through the gap, the defect's charge goes from 0 to −1. (0/−1) is shallow: no deeper state of its hole was found, and a hydrogen-like model with a calculated band mass of 0.53 free-electron masses binds it by roughly 0.019 eV. No positive state was found to be stable in the gap.", "Counting from the valence-band top, the study from r²SCAN+rVV10's energies, in the same gap, has (0/−1) shallow, about 0.019 eV from the valence-band top by a hydrogen-like model.", "At a charge of −1, it has 6 Te at 2.93 to 3.06 Å and 2 Zn at 3.40 to 3.45 Å, where Mg had 6 Te at 2.89 to 3.03 Å and 2 Zn at 3.51 Å.", "In HSE06 some of the charge is in a band at a charge of 0, so that state is left out.", "Much of the conduction-band bottom lies on La, whose 4f levels r²SCAN+rVV10 misplaces, so the defect's levels are less sure than usual.", "These further numbers aren't settled. A state at a charge of 0 isn't counted, since some of the charge is in a band. If it is counted, then by HSE06's own states, at 0 and −1, (0/−1) lies 0.06 eV above the valence-band top. The energy of so spread a hole depends on the cell. At its one k-point, the perfect crystal's highest filled level lies 0.17 eV below the valence-band top, and the hole gains up to 0.08 eV by exchange with itself."], "on_the_method": {"known_error": "Only two deep acceptors' levels were checked, which were 0.06 and 0.13 eV deeper than measured."}}, "run_times": {"this_property": ["Our DFT code, r²SCAN single point, 2 runs (18 atoms): 21 s (20 k-points) and 51 s (80 k-points) on 4 vCPUs (AMD EPYC).", "Our DFT code, r²SCAN single point with band energies (18 atoms, 20 k-points, bands at 48 k-points): 22 s on 16 vCPUs (AMD EPYC).", "Our DFT code, r²SCAN single point with band energies, 2 runs (18 atoms): 28 s (60 k-points, bands at 4 k-points) and 34 s (20 k-points, bands at 16 k-points) on 4 vCPUs (AMD EPYC).", "Our DFT code, HSE06 single point with band energies (18 atoms, 48 k-points, bands at 1 k-point): 13 min on 32 vCPUs (AMD EPYC).", "Our DFT code, r²SCAN DFPT Γ-point phonons, permittivity and Born charges with their ground state (18 atoms, 81 k-points, further k-points of its own for the field's response): 5.0 min on 16 vCPUs (AMD EPYC).", "pydefect, finite-size charge corrections, 8 runs: 2 to 3 s each on 4 vCPUs, summing to 17 s.", "Its runs, timed or not, include those on the perfect crystal, and the semilocal search for the defect's structures."]}}